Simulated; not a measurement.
{"series": "Crystals of M(C10H21O)3O (C10H21O is CC(C)(C)C(C)([O-])C(C)(C)C)", "what_changes": "the metal M, or the crystal's form", "about": "These values are gathered from the members' own records, and the series may have further members that aren't given here. A pair of members is compared in the methods that have both. The methods disagree on it if two put it in opposite orders, each by more than any stated margin, and it's otherwise too close to tell if one is within that margin. Signs are counted likewise. A percentage is null where the mean size is within the margin. Agreement between methods doesn't show that they're right.", "quantities": [{"quantity": "the static energy of sublimation, in kJ/mol", "methods_and_checks": ["Plane-wave PAW DFT in VASP 6.6.1, at 520 eV, without spin–orbit coupling. rev-vdW-DF2 relaxed the crystal, with its cell and in its starting symmetry unless a mode at Γ proved clearly unstable, and the free molecule. r²SCAN-D4, r²SCAN+rVV10 and, in all but the dearest crystals, PBE0-D4 are single points on those structures. The compound is taken to stay this crystal and to evaporate whole: melting, other crystal forms, the loss of a ligand and decomposition weren't calculated, so a value doesn't show that it can be sublimed. In a check against measurements, rev-vdW-DF2 met our marks for enthalpies and temperatures, but missed our mark for changes between like compounds. They're mostly halides, carbonyls, cyclopentadienyls and β-diketonates, with no amide or alkoxide. Some vibrations, single points and gases' shapes were redone after its first scores. On 69 measured crystals the enthalpy's mean error was 13% in rev-vdW-DF2, 13% in r²SCAN-D4, 19% in r²SCAN+rVV10 and 11% in PBE0-D4, with biases of +8%, +3%, +17% and +3%. Part of that is the measurements', as two of one compound differ by 13% on average, in the 39 that have several. In rev-vdW-DF2 the change between 92 like pairs was off by 14 kJ/mol (81% of its mean size), with the right sign in 40 of the 53 changes of 10 kJ/mol or more. On 29, the kelvins at which a measured pressure is reached were off by 8%, 12%, 8% and 12%, in that order of methods, and the pressures by a mean 1.0, 1.6, 1.0 and 1.7 powers of ten. For the 16 metal-organics, hypothetical packings included, log10 of the calculated pressure over the measured one averaged +1.2, +1.9, +0.1 and +2.4, and 9 M(acac)3's entropies of sublimation were 12 to 20% too high, which r²SCAN+rVV10's high enthalpies offset. Hypothetical packings were off by 24% in 25 enthalpies and 15% in 6 temperatures, in rev-vdW-DF2. The worst temperature, ZrBr4's, was off by -44%."], "members": [{"member": "V(C10H21O)3O in C2/c, COD 4317251", "rev-vdW-DF2": 161.4, "r²SCAN-D4": 135.9, "r²SCAN+rVV10": 165.2, "PBE0-D4": 124.0}, {"member": "Cr(C10H21O)3O in C2/c, COD 4317252", "rev-vdW-DF2": 162.0, "r²SCAN-D4": 137.6, "r²SCAN+rVV10": 166.4, "PBE0-D4": 125.3}], "agreement": {"margin": 2.0, "all methods": {"on_each_member's_sign": {"agree": 2, "disagree": 0}, "on_each_pair's_order": {"agree": 0, "disagree": 0, "too_close_to_tell": 1}}, "r²SCAN-D4 against rev-vdW-DF2": {"on_each_member's_sign": {"agree": 2, "disagree": 0}, "on_each_pair's_order": {"agree": 0, "disagree": 0, "too_close_to_tell": 1}, "mean_difference": -25.0, "mean_absolute_difference_as_percent_of_the_mean_size": 15.4, "mean_absolute_difference_in_changes_between_members_as_percent_of_their_mean_size": null}, "r²SCAN+rVV10 against rev-vdW-DF2": {"on_each_member's_sign": {"agree": 2, "disagree": 0}, "on_each_pair's_order": {"agree": 0, "disagree": 0, "too_close_to_tell": 1}, "mean_difference": 4.1, "mean_absolute_difference_as_percent_of_the_mean_size": 2.5, "mean_absolute_difference_in_changes_between_members_as_percent_of_their_mean_size": null}, "PBE0-D4 against rev-vdW-DF2": {"on_each_member's_sign": {"agree": 2, "disagree": 0}, "on_each_pair's_order": {"agree": 0, "disagree": 0, "too_close_to_tell": 1}, "mean_difference": -37.1, "mean_absolute_difference_as_percent_of_the_mean_size": 22.9, "mean_absolute_difference_in_changes_between_members_as_percent_of_their_mean_size": null}}}]}